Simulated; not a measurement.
{"formula": "Ti2PdC", "space_group": "R-3m", "property": "optical response and colour of a metal", "method": {"name": "r²SCAN", "program": "dft", "known_error": "In our tests on 21 metals, its reflectance near 633 nm missed the measured one by 4 percentage points in the median, but by 19 to 28 in copper, TiN and AuAl₂, and in an earlier test by 38 in VN."}, "notes": ["The spectrum is that of independent particles, without local fields or spin–orbit coupling. The free electrons' damping isn't calculated, but taken as 0.1 eV. The transitions between bands are smeared by 0.1 eV, and their lifetimes, which would smooth peaks and dips, are left out.", "A reflectance is a flat surface's at normal incidence, and the colour is that of its mirror reflection in daylight. They and ε are means over polarisations. The film is free-standing and has that mean ε, and the sunlight is AM1.5G. The sphere is far smaller than the wavelength, and a value for a range is a mean over photon energy. The dip is the lowest clear local minimum from 390 to 750 nm, and its place is only rough.", "The lowest plasmon is taken as the first energy at which ε₁ rises through zero with an ε₂ under 2, or under 5 if that zero is sharp. The strongest peak of energy loss can lie far higher. Over 8 eV ε₁ often grazes zero, so the plasmon can be many eV wide, and another zero could have counted. Its energy hasn't been tested against measurement."], "values": {"unscreened_plasma_energy_of_free_electrons_eV": 3.81, "least_unscreened_plasma_energy_over_polarisations_eV": 2.88, "polarisation_of_plasmon_and_onset": "across c", "lowest_plasmon_eV": 10.73, "interband_onset_eV": null, "reflectance_percent": {"450 nm": 45, "550 nm": 44, "633 nm": 43, "650 nm": 43}, "permittivity_at_633_nm": {"ε1": 3.4, "ε2": 14}, "dip_in_reflectance": {"wavelength_nm": 580, "reflectance_percent": 42}, "interband_ε2": {"0.5 eV": 52, "0.75 eV": 48, "1 eV": 37, "1.25 eV": 31, "1.5 eV": 23, "2 eV": 14, "3 eV": 15, "5 eV": 13}, "colour_CIELAB": {"L*": 72, "a*": 0, "b*": -2, "C*": 2}, "sunlight_absorbed_by_an_opaque_piece_percent": 46, "daylight_through_a_10_nm_film_percent": 31, "width_of_hyperbolic_range_eV": 0.0, "absorption_of_a_small_sphere_in_water_um2_per_um3": {"400 to 700 nm": 13, "700 to 1350 nm": 6.2}, "mean_interband_ε2_from_800_to_2500_nm": 38}, "structure": {"cell": {"a": 3.004, "c": 20.131}, "sites": [["Ti", "6c", 0, 0, 0.226], ["Pd", "3a", 0, 0, 0], ["C", "3b", 0, 0, 0.5]], "relaxed_in": "r²SCAN", "starting_structure": "a calculated one from the Alexandria database"}, "ground_state": {"method": "r²SCAN", "program": "dft", "energy_above_hull_meV_per_atom": 40, "magnetic_order": "none"}, "notes_on_the_results": {"notes": ["The free electrons' plasma energy is 3.81 eV (4.2 across c and 2.9 along c). The plasmon is given for light polarised across c, where the crystal conducts best. That polarisation's ε₁ first rises through zero at 1.80 eV, but with an ε₂ of 13 that is too damped to count as a plasmon. The lowest zero that is sharp, or has little loss, is the plasmon at 10.73 eV.", "For light polarised across c, the ε₂ of the transitions between bands is already over 1 at 0.3 eV, the lowest energy that is looked at, so no onset is given. A clear window, in which it stays under 1 just above the plasmon, is looked for only where the plasmon lies under 5 eV.", "At 633 nm, by axis, ε is 3.8 + 16i across c and 2.6 + 8.5i along c. Depending on the polarisation, it reflects 47% across c and 35% along c, a contrast of 12 points.", "Between 0.5 and 5 eV, a small sphere of it in water absorbs with its most prominent peak at 1.77 eV, where its cross-section for each volume is 15 μm² per μm³ and ε is −1.3 + 11i. By 5 eV that cross-section has risen further, to 41. The sphere's plasmon needs ε₁ near −3.5 and a small ε₂.", "From 3.26 eV to 4.75 eV, ε₁ is negative for one polarisation and positive for another, and that is the widest of several such stretches. But to count as hyperbolic it has to be larger in size than ε₂ in both, and no such range is 0.05 eV wide. Within that stretch it comes nearest at 3.96 eV, where ε is −3.5 + 11i across c and 5.8 + 17i along c."]}, "run_times": {"this_property": ["r²SCAN single point with independent-particle optics (4 atoms, 1,372 k-points, 57 bands, k·p interpolation between the k-points): 52 s on 4 vCPUs (Intel Xeon)."]}}